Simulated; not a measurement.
{"formula": "Y4Rh3In", "space_group": "P4/mmm", "property": "optical response and colour of a metal", "method": {"name": "r²SCAN", "program": "dft", "known_error": "In our tests on 21 metals, its reflectance near 633 nm missed the measured one by 4 percentage points in the median, but by 19 to 28 in copper, TiN and AuAl₂, and in an earlier test by 38 in VN."}, "notes": ["The spectrum is that of independent particles, without local fields or spin–orbit coupling. The free electrons' damping isn't calculated, but taken as 0.1 eV. The transitions between bands are smeared by 0.1 eV, and their lifetimes, which would smooth peaks and dips, are left out.", "A reflectance is a flat surface's at normal incidence, and the colour is that of its mirror reflection in daylight. They and ε are means over polarisations. The film is free-standing and has that mean ε, and the sunlight is AM1.5G. The sphere is far smaller than the wavelength, and a value for a range is a mean over photon energy. The dip is the lowest clear local minimum from 390 to 750 nm, and its place is only rough.", "The lowest plasmon is taken as the first energy at which ε₁ rises through zero with an ε₂ under 2, or under 5 if that zero is sharp. The strongest peak of energy loss can lie far higher. Over 8 eV ε₁ often grazes zero, so the plasmon can be many eV wide, and another zero could have counted. Its energy hasn't been tested against measurement."], "structure": {"cell": {"a": 4.903, "c": 7.177}, "sites": [["Y", "4i", 0, 0.5, 0.2342], ["Rh", "1a", 0, 0, 0], ["Rh", "1b", 0, 0, 0.5], ["Rh", "1c", 0.5, 0.5, 0], ["In", "1d", 0.5, 0.5, 0.5]], "relaxed_in": "r²SCAN", "starting_structure": "a calculated one from the Alexandria database"}, "values": {"unscreened_plasma_energy_of_free_electrons_eV": 5.16, "least_unscreened_plasma_energy_over_polarisations_eV": 5.05, "polarisation_of_plasmon_and_onset": "none, as they are those of the mean ε", "lowest_plasmon_eV": 11.35, "interband_onset_eV": null, "reflectance_percent": {"450 nm": 40, "550 nm": 37, "633 nm": 43, "650 nm": 46}, "permittivity_at_633_nm": {"ε1": -1.5, "ε2": 8.2}, "dip_in_reflectance": {"wavelength_nm": 530, "reflectance_percent": 36}, "interband_ε2": {"0.5 eV": 41, "0.75 eV": 30, "1 eV": 25, "1.25 eV": 16, "1.5 eV": 10, "2 eV": 7.9, "3 eV": 9.7, "5 eV": 11}, "plasmonic_quality_−ε1/ε2_at_633_nm": 0.18, "colour_CIELAB": {"L*": 68, "a*": 5, "b*": -2, "C*": 6}, "sunlight_absorbed_by_an_opaque_piece_percent": 42, "daylight_through_a_10_nm_film_percent": 44, "width_of_hyperbolic_range_eV": 0.0, "absorption_of_a_small_sphere_in_water_um2_per_um3": {"400 to 700 nm": 22, "700 to 1350 nm": 8.1}, "mean_interband_ε2_from_800_to_2500_nm": 23}, "ground_state": {"method": "r²SCAN", "program": "dft", "energy_above_hull_meV_per_atom": 93, "magnetic_order": "none"}, "notes_on_the_results": {"notes": ["The free electrons' plasma energy is 5.16 eV (5.2 across c and 5.0 along c). The mean ε₁ first rises through zero at 2.07 eV, but with an ε₂ of 8.4 that is too damped to count as a plasmon. The lowest zero that is sharp, or has little loss, is the plasmon at 11.35 eV.", "Up to 8 eV, the mean ε₂ of the transitions between bands has a local peak of 12 at 4.3 eV. It is already over 1 at 0.3 eV, the lowest energy that is looked at, so no onset is given. A clear window, in which it stays under 1 just above the plasmon, is looked for only where the plasmon lies under 5 eV.", "At 633 nm, depending on the polarisation, it reflects 42% across c and 46% along c, a contrast of 4 points.", "Between 0.5 and 5 eV, a small sphere of it in water absorbs with its most prominent peak at 1.92 eV, where its cross-section for each volume is 24 μm² per μm³ and ε is −1.7 + 8.1i for the polarisation that absorbs most. By 5 eV that cross-section has risen further, to 48. The sphere's plasmon needs ε₁ near −3.5 and a small ε₂.", "From 4.56 eV to 4.79 eV, ε₁ is negative for one polarisation and positive for another, and that is the widest of several such stretches. But to count as hyperbolic it has to be larger in size than ε₂ in both, and no such range is 0.05 eV wide. Within that stretch it comes nearest at 4.68 eV, where ε is 0.53 + 11i across c and −0.89 + 11i along c."]}, "run_times": {"this_property": ["r²SCAN single point with independent-particle optics (8 atoms, 384 k-points, 192-point k-mesh for the optics, 141 bands, k·p interpolation between the k-points): 2.6 min on 4 vCPUs (Intel Xeon)."]}}